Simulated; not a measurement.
{"formula": "Mn2SnCl6", "space_group": "P-31m", "property": "Mössbauer parameters", "of": {"nucleus": "119Sn"}, "method": {"name": "r²SCAN+rVV10", "program": "dft", "known_error": "In our tests its isomer shifts missed 27 measured ones by 0.12 mm/s on average, and its splittings were typically a quarter off, and too large for tin(II)."}, "notes": ["The parameters are for atoms at rest. Velocities are for the γ ray of 23.87 keV. They are calculated without the U, on the structure and in the magnetic order that r²SCAN+U+rVV10 gave. The splitting has the sign of eQVzz, for the excited level's tabulated quadrupole moment Q of −132 mb (Stone, IAEA, INDC(NDS)-0833, 2021).", "The hyperfine field rests on the calculated magnetic order, leaves out its orbital and dipolar parts, and isn't given as a value. At Sb in Pd₂MnSb it was 15% too large (Phys. Rev. C 13, OSTI 7362589).", "The isomer shift is against CaSnO₃ or SnO₂, from the density at the nucleus by a straight line that is fitted to the measured shifts of 27 sites. How well it ranks similar crystals hasn't been tested.", "Spin–orbit coupling is left out, which can move the gradients at and beside Sn. In our tests it moved some heavy elements' by next to nothing, and Bi's in Bi₂Se₃ by over half.", "The gradients are those of the magnetic state, whose order, uneven filling of the orbitals or slight distortion can give a site a gradient or an asymmetry that the structure's symmetry forbids.", "The remaining notes are on the crystal's structure and ground state.", "In our tests on five chlorides and bromides, the gap in r²SCAN with a U was up to 1.5 eV too narrow.", "With spin–orbit coupling a gap in r²SCAN+U+rVV10 is usually too narrow, so it needn't be nearer the real one than the gap without.", "r²SCAN+U+rVV10 can choose the wrong magnetic order, or give one to a crystal that really has none."], "structure": {"cell": {"a": 6.511, "c": 6.088}, "sites": [["Mn", "2c", "1/3", "2/3", 0], ["Sn", "1b", 0, 0, 0.5], ["Cl", "6k", 0.3598, 0, 0.2351]], "relaxed_in": "r²SCAN+U+rVV10 (U = 1.7 eV on Mn)", "starting_structure": "a calculated one from the Alexandria database"}, "values": {"sites": {"Sn": {"isomer_shift_mm_per_s": 4.37, "quadrupole_splitting_mm_per_s": 0.02, "Vzz_1e21_V_per_m2": -0.22, "asymmetry": 0, "Vzz_axis": "along c", "contact_hyperfine_field_T": null}}}, "ground_state": {"method": "r²SCAN+U+rVV10", "program": "dft", "energy_above_hull_meV_per_atom": 22, "magnetic_order": "antiferromagnetic"}, "notes_on_the_results": {"notes": ["At Sn the calculation gives a contact hyperfine field of zero.", "By Löwdin's projections, Sn's valence shell holds 1.96 s and 1.26 p electrons, of which the p orbital along the axis of Vzz holds 0.42 electrons, and the two across it 0.42 each on average. These counts move charge from anions to cations, so they compare only between sites with like neighbours, and to about 0.03 electron. In our tests an imbalance of under 0.2 electron followed the gradient poorly. In a few test crystals an s electron was worth about +3.6 mm/s of shift, and a p electron −0.4."]}, "run_times": {"this_property": ["r²SCAN+rVV10 single point (18 atoms, 32 k-points, spin-polarised): 26 s on 4 vCPUs (Intel Xeon).", "r²SCAN+rVV10 single point (18 atoms, 108 k-points, spin-polarised): 6 s on 16 vCPUs (AMD EPYC).", "r²SCAN+rVV10 single point with electric field gradients (18 atoms, 108 k-points, spin-polarised): 32 s on 16 vCPUs (Intel Xeon).", "r²SCAN+rVV10 single point (18 atoms, 108 k-points, spin-polarised): 35 s on 16 vCPUs (Intel Xeon).", "Together these used 21 vCPU-minutes."]}}